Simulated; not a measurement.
{"formula": "BiNF3", "space_group": "C2/c", "property": "electric field gradients and quadrupole couplings", "method": {"name": "r²SCAN", "program": "dft", "known_error": "In our tests on 74 crystals, 83 quadrupole couplings of various elements lay typically 10% from the measured ones, and within 25% four times in five, though small ones can be far off."}, "notes": ["The gradients are for atoms at rest. Vzz is the tensor's principal value of largest size. A coupling is the size of eQVzz/h, for the isotope's tabulated quadrupole moment Q (Stone, IAEA, INDC(NDS)-0833, 2021, and for Bi arXiv:2503.19488). A site's number counts its element's sites in the structure's order. The gradients are calculated with harder PAW data than usual, which can change the gradients at elements other than Bi by about a tenth.", "Spin–orbit coupling is left out, which can move the gradients at and beside Bi. In our tests it moved some heavy elements' by next to nothing, and Bi's in Bi₂Se₃ by over half.", "The remaining notes are on the crystal's structure and ground state.", "Without spin–orbit coupling, the gap in r²SCAN of a compound of Pb, Bi or Po can be far wider than the real one, as it is in PbTe and Bi₂Te₃.", "With spin–orbit coupling a gap in r²SCAN is usually too narrow, so it needn't be nearer the real one than the gap without."], "caution": "Some of these results are doubtful; see the notes after them.", "values": {"sites": {"Bi": {"Vzz_1e21_V_per_m2": -36.4, "asymmetry": 0.22, "Vzz_axis": "at 13° to its shortest bond (to F)", "isotope": "209Bi", "quadrupole_coupling_size_MHz": 371, "highest_NQR_line_MHz": 61.6}, "N1": {"Vzz_1e21_V_per_m2": -12.0, "asymmetry": 0.05, "isotope": "14N", "quadrupole_coupling_size_MHz": 5.95, "highest_NQR_line_MHz": 4.54}, "N2": {"Vzz_1e21_V_per_m2": -10.6, "asymmetry": 0.0, "isotope": "14N", "quadrupole_coupling_size_MHz": 5.24, "highest_NQR_line_MHz": 3.93}, "F1": {"Vzz_1e21_V_per_m2": -5.91, "asymmetry": 0.87}, "F2": {"Vzz_1e21_V_per_m2": 7.11, "asymmetry": 0.33}, "F3": {"Vzz_1e21_V_per_m2": 10.3, "asymmetry": 0.59}}}, "structure": {"cell": {"a": 12.128, "b": 11.045, "c": 5.247, "beta": 103.87}, "sites": [["Bi", "8f", 0.1541, 0.1196, 0.5312], ["N", "4e", 0, 0.5629, 0.25], ["N", "4e", 0, 0.6618, 0.25], ["F", "8f", 0.0755, 0.082, 0.0987], ["F", "8f", 0.182, 0.2842, 0.2948], ["F", "8f", 0.2591, -0.0016, 0.8882]], "relaxed_in": "r²SCAN", "starting_structure": "a calculated one from the Alexandria database"}, "ground_state": {"method": "r²SCAN", "program": "dft", "energy_above_hull_meV_per_atom": 104, "magnetic_order": "none"}, "notes_on_the_results": {"notes": ["By Löwdin's projections, Bi's p orbital along the axis of Vzz holds 0.49 electrons, and the two across it 0.41 each on average. These counts move charge from anions to cations, so they compare only between sites with like neighbours, and to about 0.03 electron. In our tests an imbalance of under 0.2 electron followed the gradient poorly.", "Where the asymmetry is near 1, Vzz's sign and axis say little.", "The remaining notes are on the crystal's structure and ground state.", "The crystal's relaxation moved far from the starting structure."]}, "run_times": {"this_property": ["r²SCAN single point with electric field gradients (20 atoms, 120 k-points, 800 eV cutoff): 20 s on 16 vCPUs (AMD EPYC).", "r²SCAN single point (20 atoms, 120 k-points): 13 s on 16 vCPUs (AMD EPYC).", "Together these used 8.8 vCPU-minutes."]}}